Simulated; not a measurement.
{"formula": "NbFeSb", "space_group": "F-43m", "property": "the elastic constants, and the bulk, shear and Young's moduli", "method": {"name": "small strains, starting from the crystal as relaxed in vdW-DF3-opt2", "program": "VASP 6.6.1", "run_in": "vdW-DF3-opt2", "as_run": ["VASP strained the relaxed crystal, in vdW-DF3-opt2."], "in_general": "The cell is strained slightly along each independent direction, its atoms are relaxed, and the elastic constants are read from the stresses, in the ground state's own method and magnetic order. The moduli are Hill's means for a dense polycrystal at 0 K. They say how a perfect crystal gives at first, and nothing of when it yields or breaks. Our DFT code, VASP or ABINIT gives the forces and stresses, and our own scripts fit the constants to them. Outside our DFT code they also relax the atoms, and they correct VASP's stress for its cutoff."}, "notes": ["VASP strained the relaxed crystal, in vdW-DF3-opt2."], "structure": {"cell": {"a": 5.922}, "sites": [["Nb", "4a", 0, 0, 0], ["Fe", "4c", 0.25, 0.25, 0.25], ["Sb", "4b", 0.5, 0.5, 0.5]], "relaxed_in": "vdW-DF3-opt2", "starting_structure": "a calculated one from the Materials Project"}, "values": {"bulk_modulus_in_GPa": 174, "shear_modulus_in_GPa": 82, "Young's_modulus_in_GPa": 213}, "notes_on_the_results": {"notes": ["Elastic constants in GPa (atoms relaxed under strains of about 1%): C₁₁ = 324, C₁₂ = 99.1, C₄₄ = 66.7.", "A polycrystal, by Hill's mean: bulk modulus 174 GPa, shear modulus 82.3 GPa, Young's modulus 213 GPa, Poisson's ratio 0.30."]}, "run_times": {"this_calculation": ["The learned potential PET-OMat, finite-difference Hessian to precondition DFT's relaxation, 2 runs (3 atoms): 10 s each on 4 vCPUs (AMD EPYC).", "VASP, vdW-DF3-opt2 relaxation in a fixed cell for the elastic constants, 2 runs (3 atoms, 1,024 k-points, 3 steps): 2.5 to 2.7 min each on 16 vCPUs.", "Together these used 85 vCPU-minutes."]}}